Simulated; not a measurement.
{"formula": "Ce2TaMoN6", "space_group": "P2_1/c", "property": "band gap", "method": {"name": "HSE06, without phonons or spin–orbit coupling, but for the values that name the coupling", "program": "dft", "known_error": "In our tests HSE06 closed several narrow gaps, of up to 0.3 eV, and an optical one of 0.75 eV. A zero can also be false where the real crystal has a lower symmetry."}, "notes": ["The calculation keeps the crystal's symmetry, so it could miss a gap that needs orbitals or charges to order, or atoms to pair.", "The remaining notes are on the crystal's structure and ground state.", "r²SCAN leaves the 4f electron of trivalent Ce at the Fermi level, which can make an insulator a metal. A partly filled 4f shell has several states in r²SCAN, and a calculation can end in one that is up to 0.1 eV per atom above the lowest."], "values": {"band_gap_eV": 0.0, "band_gap_with_spin_orbit_eV": 0.0}, "structure": {"cell": {"a": 5.544, "b": 5.653, "c": 9.638, "beta": 125.05}, "sites": [["Ce", "4e", 0.2559, 0.05, 0.75], ["Ta", "2a", 0, 0, 0], ["Mo", "2d", 0.5, 0, 0.5], ["N", "4e", 0.1632, 0.0239, 0.2526], ["N", "4e", 0.247, 0.6958, 0.0462], ["N", "4e", 0.3519, 0.2011, 0.0472]], "relaxed_in": "r²SCAN", "starting_structure": "a calculated one from the Alexandria database"}, "ground_state": {"method": "r²SCAN", "program": "dft", "energy_above_hull_meV_per_atom": 24, "band_gap_eV": 0.0, "band_gap_with_spin_orbit_eV": 0.0, "magnetic_order": "none"}, "notes_on_the_results": {"notes": ["When HSE06 is made self-consistent with spin–orbit coupling, there is still no gap."]}, "run_times": {"this_property": ["HSE06 single point with band energies (20 atoms, 75 k-points, bands at 11 k-points): 3.8 min on 16 vCPUs (AMD EPYC).", "HSE06 single point (20 atoms, 75 k-points): 89 s on 16 vCPUs (AMD EPYC).", "r²SCAN+SOC single point with band energies (20 atoms, 120 k-points, with a search for the band edges over many further k-points): 60 s on 16 vCPUs (Intel Xeon).", "HSE06+SOC single point with band energies (20 atoms, 75 k-points, bands at 4 k-points): 56 min on 16 vCPUs (Intel Xeon).", "Together these used 17 vCPU-hours."]}}